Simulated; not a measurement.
{"formula": "Li4GeSiO6", "space_group": "C2", "property": "electric field gradients and quadrupole couplings", "method": {"name": "r²SCAN", "program": "dft", "known_error": "In our tests on 74 crystals, 83 quadrupole couplings of various elements lay typically 10% from the measured ones, and within 25% four times in five, though small ones can be far off."}, "notes": ["The gradients are for atoms at rest. Vzz is the tensor's principal value of largest size. A coupling is the size of eQVzz/h, for the isotope's tabulated quadrupole moment Q (Stone, IAEA, INDC(NDS)-0833, 2021). A site's number counts its element's sites in the structure's order.", "The remaining notes are on the crystal's structure and ground state.", "The gap in r²SCAN is typically 20 to 30% too narrow, by our tests."], "caution": "Some of these results are doubtful; see the notes after them.", "values": {"sites": {"Li1": {"Vzz_1e21_V_per_m2": 0.045, "asymmetry": 0.05, "Vzz_axis": "at 76° to its shortest bond (to O)", "isotope": "7Li", "quadrupole_coupling_size_MHz": 0.043, "highest_NQR_line_MHz": 0.022}, "Li2": {"Vzz_1e21_V_per_m2": 0.136, "asymmetry": 0.47, "Vzz_axis": "towards a neighbouring O", "isotope": "7Li", "quadrupole_coupling_size_MHz": 0.131, "highest_NQR_line_MHz": 0.068}, "Li3": {"Vzz_1e21_V_per_m2": -0.147, "asymmetry": 0.01, "Vzz_axis": "towards a neighbouring O", "isotope": "7Li", "quadrupole_coupling_size_MHz": 0.142, "highest_NQR_line_MHz": 0.071}, "Li4": {"Vzz_1e21_V_per_m2": -0.021, "asymmetry": 0.83, "Vzz_axis": "at 52° to its shortest bond (to O)", "isotope": "7Li", "quadrupole_coupling_size_MHz": 0.02, "highest_NQR_line_MHz": 0.011}, "Ge": {"Vzz_1e21_V_per_m2": 1.52, "asymmetry": 0.18, "isotope": "73Ge", "quadrupole_coupling_size_MHz": 7.18, "highest_NQR_line_MHz": 1.19}, "Si": {"Vzz_1e21_V_per_m2": -0.38, "asymmetry": 0.73}, "O1": {"Vzz_1e21_V_per_m2": -6.41, "asymmetry": 0.76, "isotope": "17O", "quadrupole_coupling_size_MHz": 3.97, "highest_NQR_line_MHz": 1.09}, "O2": {"Vzz_1e21_V_per_m2": -6.27, "asymmetry": 0.91, "isotope": "17O", "quadrupole_coupling_size_MHz": 3.88, "highest_NQR_line_MHz": 1.04}, "O3": {"Vzz_1e21_V_per_m2": -6.25, "asymmetry": 0.89, "isotope": "17O", "quadrupole_coupling_size_MHz": 3.87, "highest_NQR_line_MHz": 1.04}}}, "structure": {"cell": {"a": 4.838, "b": 8.37, "c": 4.983, "beta": 109.18}, "sites": [["Li", "2a", 0, 0, 0], ["Li", "2a", 0, 0.3201, 0], ["Li", "2a", 0, 0.6677, 0], ["Li", "2b", 0, 0.1609, 0.5], ["Ge", "2b", 0, 0.4939, 0.5], ["Si", "2b", 0, 0.8287, 0.5], ["O", "4c", 0.2089, 0.668, 0.7189], ["O", "4c", 0.2338, 0.8395, 0.2844], ["O", "4c", 0.2451, 0.9754, 0.7176]], "relaxed_in": "r²SCAN", "starting_structure": "a calculated one from the Open Quantum Materials Database"}, "ground_state": {"method": "r²SCAN", "program": "dft", "energy_above_hull_meV_per_atom": 43, "magnetic_order": "none"}, "notes_on_the_results": {"notes": ["Where the asymmetry is near 1, Vzz's sign and axis say little."]}, "run_times": {"this_property": ["r²SCAN single point with electric field gradients (12 atoms, 448 k-points): 18 s on 4 vCPUs (Intel Xeon)."]}}